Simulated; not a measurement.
{"formula": "IrAl4Ge", "space_group": "I4_1/amd", "property": "electric field gradients and quadrupole couplings", "method": {"name": "r²SCAN", "program": "dft", "known_error": "In our tests on 74 crystals, 83 quadrupole couplings of various elements lay typically 10% from the measured ones, and within 25% four times in five, though small ones can be far off."}, "notes": ["Spin–orbit coupling is left out, which can move the gradients at and beside Ir. In our tests it moved some heavy elements' by next to nothing, and Bi's in Bi₂Se₃ by over half."], "caution": "Some of these results are doubtful; see the notes after them.", "structure": {"origin_choice": 2, "cell": {"a": 5.985, "c": 11.818}, "sites": [["Ir", "4a", 0, 0.75, 0.125], ["Al", "16f", 0.227, 0, 0], ["Ge", "4b", 0, 0.25, 0.375]], "relaxed_in": "r²SCAN", "starting_structure": "a calculated one from the Alexandria database"}, "values": {"sites": null}, "ground_state": {"method": "r²SCAN", "program": "dft", "energy_above_hull_meV_per_atom": 0, "magnetic_order": "none"}, "notes_on_the_results": {"notes": ["The gradients are for atoms at rest. Vzz is the tensor's principal value of largest size, in 10²¹ V/m², and η its asymmetry. C_Q is the size of eQVzz/h, for ¹⁹¹Ir, which has spin 3/2 and Q = +816 mb (Stone, IAEA, INDC(NDS)-0833, 2021). None is given as a value, since a gradient at Ir didn't settle.", "The gradient at Ir didn't settle, since its Vzz of about −0.67 changes by 0.47 on a coarser mesh of k-points.", "Vzz at other sites: Al −3.71, Ge +0.77.", "At another element's site that isn't called unsure, a coarser mesh of k-points may change the gradient by up to a quarter, or by 0.04 × 10²¹ V/m² where it is small."]}, "run_times": {"this_property": ["r²SCAN single point with electric field gradients (12 atoms, 972 k-points, 800 eV cutoff): 31 s on 16 vCPUs (AMD EPYC).", "r²SCAN single point with electric field gradients (12 atoms, 432 k-points, 800 eV cutoff): 45 s on 4 vCPUs (AMD EPYC).", "Together these used 11 vCPU-minutes."]}}